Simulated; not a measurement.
{"formula": "CsAgO", "space_group": "I4/mmm", "property": "band gap", "method": {"name": "HSE06, without phonons or spin–orbit coupling, but for the values that name the coupling", "program": "dft", "known_error": "In our tests on 80 compounds of Cu or Ag, HSE06 missed the measured gap by 0.35 eV on average, and was usually too narrow."}, "notes": ["The remaining notes are on the crystal's structure and ground state.", "A measured crystal that otherwise matches it is reported with a distortion to a lower symmetry, which the calculated one lacks."], "caution": "The crystal's structure or ground state is in some doubt; see the notes after the results.", "values": {"band_gap_eV": 2.74, "gap_type": "direct", "valence_top_at": "Γ", "conduction_bottom_at": "Γ", "least_direct_gap_eV": 2.74, "band_gap_with_spin_orbit_eV": 2.73}, "structure": {"cell": {"a": 10.131, "c": 6.129}, "sites": [["Cs", "8i", 0.3036, 0, 0], ["Ag", "8h", 0.3572, 0.3572, 0], ["O", "8j", 0.2144, 0.5, 0]], "relaxed_in": "r²SCAN+rVV10", "starting_structure": "a measured one from the Crystallography Open Database"}, "ground_state": {"method": "r²SCAN+rVV10", "program": "dft", "energy_above_hull_meV_per_atom": 0, "band_gap_eV": 1.8, "magnetic_order": "none"}, "notes_on_the_results": {"notes": ["The gap with spin–orbit coupling is HSE06's, less the 0.01 eV that the coupling takes from the gap in r²SCAN on this structure.", "The remaining notes are on the crystal's structure and ground state.", "The crystal's relaxation began in space group I4/m with 12 atoms in the primitive cell, and ended within 0.03 Å of the higher symmetry of space group I4/mmm.", "Learned potentials relaxed some other structures of this formula and put them higher, and DFT didn't calculate them, so one may still be lower."]}, "run_times": {"this_property": ["HSE06 single point with band energies (12 atoms, 45 k-points, bands at 4 k-points): 20 s on 16 vCPUs (AMD EPYC).", "r²SCAN single point, 2 runs (12 atoms): 8 s (32 k-points) and 17 s (160 k-points) on 4 vCPUs (AMD EPYC).", "r²SCAN single point with band energies, 2 runs (12 atoms, 32 k-points): 7 s (bands at 3 k-points) and 16 s (bands at 34 k-points) on 4 vCPUs (AMD EPYC).", "r²SCAN+SOC single point with band energies (12 atoms, 32 k-points, with a search for the band edges over many further k-points): 13 s on 16 vCPUs (AMD EPYC).", "Together these used 12 vCPU-minutes.", "Of these, the runs added for a study of the band edges with spin–orbit coupling (methods run: r²SCAN, r²SCAN+SOC) used 6.7 vCPU-minutes.", "A calculation may also rest on runs that weren't added for it."]}}